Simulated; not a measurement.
{"formula": "Si", "space_group": "Cm", "property": "relaxed structure and formation energy", "method": {"name": "r²SCAN", "program": "dft", "known_error": "On elements in our tests, it missed measured volumes by 1.5% on average. Its competing phases and elements may have used any of our builds. Put on one zero, their energies agreed within 0.13 meV per atom in nine of ten, but about one magnetic run in fifty ended in another state."}, "notes": ["A learned potential took the relaxation's first steps, and DFT finished it. No distortion of lower symmetry was looked for, except any that an order of spins or orbitals brings, so the crystal may be unstable against one.", "The hull is built from a list of measured and predicted phases of these elements, in the same method. Most of those were relaxed by a learned potential and then loosely by DFT, which in a few left the potential's cell as it was.", "A label such as Si1 counts that element's sites, in the structure's order.", "The formation energy is relative to diamond Si.", "The gap in r²SCAN is typically 20 to 30% too narrow, by our tests."], "values": {"formation_energy_eV_per_atom": 0.087, "energy_above_hull_meV_per_atom": 87, "cohesive_energy_eV_per_atom": 4.58, "band_gap_eV": 1.39, "gap_is_direct": true, "least_direct_gap_eV": 1.39, "density_g_per_cm3": 2.18, "volume_Å3_per_atom": 21.41, "magnetic_order": "none", "dimensions_of_bonding": 3, "is_polar": true, "nearest_neighbours_Å": {"Si–Si": 2.3}, "neighbours": {"Si1, Si2, Si3, Si4, Si5, Si7, Si8, Si9 and Si10": "4 Si at 2.33 to 2.42 Å", "Si6": "4 Si (1 at 2.30, 2 at 2.33 and 1 at 2.34 Å) [tetrahedron, angles 103 to 129°]"}}, "measured": ["Measured on Si (phase not stated): band gap 1.12 eV (near room temperature).", "Measured on Si (diamond cubic, Fd-3m): band gap 1.17 eV (0 K, literature experimental gap versus temperature).", "Measured on Si (cubic, Fd-3m): band gap 1.12 eV (298 K).", "Measured on Si (Fd-3m): cohesive energy 446 kJ/mol (enthalpy of atomisation at 298 K).", "Measured on Si (diamond, Fd-3m): cohesive energy 4.66 eV per atom (0 K).", "Measured on Si (Fd-3m): cohesive energy 439 kJ/mol (enthalpy of atomization).", "Measured on Si (phase not stated): density 2.33 g/cm³ (77 K).", "Measured on Si (Fd-3m): density 2329 kg/m³, or 2.329 g/cm³ (293 K).", "Measured on Si (Fd-3m): smallest direct gap 3.4 eV (300 K).", "Measured on Si (Fd-3m): smallest direct gap 3.3 eV (approximate direct optical transition threshold).", "Measured on Si (Fd-3m): volume 20.02 Å³/atom (298 K, diffraction).", "Measured on Si (Fd-3m): volume 20.02 Å³/atom (diffraction)."], "structure": {"cell": {"a": 8.826, "b": 11.481, "c": 7.56, "beta": 116.57}, "sites": [["Si", "2a", 0, 0, 0], ["Si", "2a", 0.0192, 0, 0.4763], ["Si", "2a", 0.162, 0, 0.8235], ["Si", "2a", 0.2074, 0, 0.3316], ["Si", "4b", 0.0361, 0.3962, 0.7708], ["Si", "4b", 0.0605, 0.3997, 0.2595], ["Si", "4b", 0.3152, 0.3439, 0.9853], ["Si", "4b", 0.3316, 0.3435, 0.3134], ["Si", "4b", 0.3723, 0.1502, 0.9343], ["Si", "4b", 0.4117, 0.154, 0.4353]], "relaxed_in": "r²SCAN", "before_relaxation": {"source": "a calculated one from the Open Quantum Materials Database", "space_group": "Cm", "cell": {"a": 8.861, "b": 11.518, "c": 7.59, "beta": 116.56}, "sites": [["Si", "2a", 0, 0, 0], ["Si", "2a", 0.0195, 0, 0.476], ["Si", "2a", 0.162, 0, 0.8234], ["Si", "2a", 0.208, 0, 0.3314], ["Si", "4b", 0.036, 0.3964, 0.7706], ["Si", "4b", 0.0611, 0.3998, 0.259], ["Si", "4b", 0.3152, 0.344, 0.9853], ["Si", "4b", 0.332, 0.3436, 0.3129], ["Si", "4b", 0.3723, 0.1502, 0.9342], ["Si", "4b", 0.4122, 0.1539, 0.4349]]}}, "notes_on_the_results": {"notes": ["Another structure of this formula, a measured one (COD 4104917) in space group Fd-3m, lies 87 meV per atom below the crystal. That structure has a formation energy of 0.000 eV per atom and 20.2 Å³ per atom, and is listed with 2 atoms in its primitive cell. On its own mesh of k-points, that structure's gap is 0.8 eV in r²SCAN (a full calculation, which looks between those k-points, may find it up to 1 eV narrower, or closed).", "No moments survive from a start with parallel spins.", "The band gap is direct, at the zone-boundary point k = (0, 1, 0). Here k is in the reciprocal axes of the conventional cell."]}, "run_times": {"relaxation_and_ground_state": ["The learned potential PET-MAD, first guess at the structure, which DFT may not use (16 atoms): 12 s on 4 vCPUs (AMD EPYC).", "r²SCAN single point (16 atoms, 36 k-points, spin-polarised): 20 s on 4 vCPUs (AMD EPYC).", "r²SCAN single point (16 atoms, 5×5×5 k-mesh): 10 s on 16 vCPUs (AMD EPYC).", "r²SCAN relaxation (16 atoms, 36 k-points, 5 steps): 7 s on 16 vCPUs (AMD EPYC).", "r²SCAN single point with band energies (16 atoms, 36 k-points, bands at 73 k-points): 11 s on 16 vCPUs (AMD EPYC).", "r²SCAN single point with band energies, 2 runs (16 atoms, 36 k-points): 13 s (bands at 11 k-points) and 15 s (bands at 16 k-points) on 4 vCPUs (AMD EPYC).", "Together these used 11 vCPU-minutes."]}}